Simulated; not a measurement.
{"step": "a step that breaks In6–P15 and O222–H224 and forms In6–H224 and Hf144–O222, which the search gave in place of In• + H₂O → In–OH + H", "site": "a dangling bond on In, backed by two P and one O", "place": "0.9 Å into the InP from interface 2, the lower cation-terminated (001) face of InP under HfO₂", "stack": "HfO₂ on In-terminated InP(001)", "model": "The clean cell has 221 atoms and is 11.8 × 11.8 Å in the plane. It repeats 16 Å of InP and 12 Å of amorphous HfO₂, with no vacuum. The cell is a periodic stack of 16 Å of InP(001), at its own r²SCAN lattice in the plane, and 12 Å of amorphous HfO₂, of about 9.7 g/cm³. The channel's two faces have 36 In–O and 2 In–H bonds. Two of the crystal's own bonds beside them have opened. The film has just enough oxygen to close every shell. The learned potentials NEP89 and PET-MAD melted the film and cooled it over about 160 ps, with restraints that kept the faces' chosen bonds, the layers and a small dipole, and kept it from crystallising. It was chosen from several such quenches for a clean gap and a weak field in the channel, in r²SCAN. r²SCAN made and undid 24 defects in it, to let it settle, and relaxed its atoms and its period. A real interface has many local structures, and this is only one model.", "method": "Plane-wave PAW DFT in our DFT code, with waves that fade out about a cutoff of 510 eV and end at 561, the one k-point (¼, ¼, ¼) and 0.01 eV of Gaussian smearing. A model of springs sketched routes for this step, with its possible partners and the sides from which they meet. A learned potential followed those, and proposed 4 routes. The meta-GGA r²SCAN took a single point at each one's top, and relaxed the ends of each, with all atoms free in a fixed lattice. It ran a climbing-image nudged elastic band of five inner images on 2 of them, and the one with about the lowest top is given, with a preference for the named bonds and for low ends. The screened hybrid HSE06 then relaxed that route's ends and band again. The values in the double range-separated hybrid HISS and the long-range corrected hybrid LC-ωPBE are single points on HSE06's structures. The values in r²SCAN+rVV10 and the GGA RPBE are single points on r²SCAN's structures. The periodic images of each stage's fitted dipole are removed by this study's own model of layered dielectrics. Every functional's start, top and end were solved with a search for lower electronic states. This is one step at one site of one model, and another mechanism can be lower. The energies have no vibrations, tunnelling or temperature.", "known_errors": "Against 10 measured activation energies of H₂'s reaction with dangling bonds and of the H's loss, with zero-point terms, HSE06 was 0.35 eV off on average (16% of their size). That missed our marks, but beat predicting no change between like cases. The others' mean misses were: HISS 0.36 eV (17%), r²SCAN 0.39 eV (18%). At the Si and Ge of a channel, its barriers counted from H₂ in the gas were on average 0.33 eV too low (21%), and its energies to free an H atom 0.48 eV too high (18%). Some of the measured barriers count from H₂ dissolved in the oxide, which could move that first error by 0.1 eV (6%) either way. Those are all in Si, SiGe, SiC or SiO₂, and no other material's, passivant's or step's energy was checked. In 162 cases drawn at random, a wider search from another seed found a top over 0.1 eV lower in r²SCAN for 11, by up to 1.05 eV (65% of its barrier). In 124 cases, VASP's r²SCAN barrier on the same structures differed by 0.01 eV on average (0.9%). A site alone was relaxed once from the clean stack's structure, with no search for lower forms. ", "notes": ["The path was begun for the named step, so a more direct one between these ends can be much lower.", "In HSE06 and r²SCAN the H that is given off ends bonded to In6, and not as a free atom.", "In r²SCAN another route's end, with the products placed otherwise, lies 0.38 eV under this one's, so the barrier from there is that much higher.", "The two paths differ in whether In6–P15 changes, so some of the functionals' spread may come from that."], "conventions": "The reaction energy is the end's less the start's. Each is this route's own local minimum, with the reactants or the products side by side, and their lowest form can lie well under it. Atoms keep their numbers in the clean stack, but for added ones and the site's own H, which follow those, and z runs across the layers. Each near atom is given in one periodic image, so a bond may cross the cell's edge. An IAO charge is an atom's charge in our DFT code's intrinsic atomic orbitals.", "bonds_in_HSE06": {"broken": ["In6–P15", "O222–H224"], "formed": ["In6–H224", "Hf144–O222"]}, "reverse_barrier_eV": {"HSE06": 0.17, "HISS": 0.23}, "agreement_of_the_functionals": {"spread_of_the_barrier": "0.29 eV, or 16% of HSE06's barrier", "all_give_the_reaction_energy_one_sign": true}, "paths": {"HSE06": {"distance_along_it_angstrom": [0.0, 0.26, 1.6, 2.79, 3.96, 4.9, 5.75], "uncorrected_energy_eV": [0.0, 0.02, 0.08, 0.33, 1.8, 1.73, 1.63], "lengths_angstrom": {"In6–P15": [2.54, 2.54, 2.55, 2.63, 2.73, 2.79, 2.85], "In6–O222": [4.21, 4.17, 3.96, 3.4, 3.57, 3.58, 3.58], "In6–H224": [3.97, 4.07, 3.46, 2.57, 1.81, 1.78, 1.79], "Hf144–O222": [3.3, 3.23, 2.69, 2.5, 2.32, 2.22, 2.19], "O222–H224": [0.97, 0.97, 0.96, 0.98, 2.05, 2.65, 2.67]}}}, "electrons_in_HSE06": {"gap of InP, eV": 1.32, "start": {"iao_charges": {"O222": -0.7, "H223": 0.38, "H224": 0.37, "In6": 0.75}, "hirshfeld_spins": {"In8": 0.25, "O104": 0.09, "P13": 0.09, "P16": 0.08}, "localised orbitals over the valence edge of InP": [{"eV": 1.4, "spin": "up", "filling": 1.0, "largest_shares": {"In8": 0.23, "P13": 0.1, "O104": 0.09, "P16": 0.08}}]}, "top": {"iao_charges": {"O222": -0.81, "H223": 0.37, "H224": 0.0, "In6": 0.65}, "hirshfeld_spins": {"P15": 0.38, "H224": 0.21, "In6": 0.12}, "localised orbitals over the valence edge of InP": [{"eV": 1.15, "spin": "down", "filling": 0.0, "largest_shares": {"P15": 0.32, "H224": 0.23, "In6": 0.08, "In21": 0.06}}]}, "end": {"iao_charges": {"O222": -0.79, "H223": 0.36, "H224": -0.13, "In6": 0.7}, "hirshfeld_spins": {"P15": 0.48, "H224": 0.15, "In6": 0.09}, "localised orbitals over the valence edge of InP": [{"eV": 0.83, "spin": "down", "filling": 0.0, "largest_shares": {"P15": 0.4, "H224": 0.18, "In6": 0.06, "P28": 0.06}}]}}, "ends_in_HSE06": {"start": [{"atom": "O222", "bonds_angstrom": {"H224": 0.968, "H223": 0.991, "In7": 2.375}, "bond_angles_degrees": [104.0, 114.3, 120.6]}, {"atom": "H223", "bonds_angstrom": {"O222": 0.991}}, {"atom": "H224", "bonds_angstrom": {"O222": 0.968}}, {"atom": "In6", "bonds_angstrom": {"O103": 2.113, "O171": 2.152, "P14": 2.461, "P15": 2.537}, "bond_angles_degrees": [77.0, 89.2, 105.4, 117.0, 119.1, 145.5]}], "end": [{"atom": "O222", "bonds_angstrom": {"H223": 0.959, "Hf144": 2.195, "In7": 2.232}, "bond_angles_degrees": [108.6, 121.2, 123.9]}, {"atom": "H223", "bonds_angstrom": {"O222": 0.959}}, {"atom": "H224", "bonds_angstrom": {"In6": 1.787}}, {"atom": "In6", "bonds_angstrom": {"H224": 1.787, "O103": 2.107, "O171": 2.162, "P14": 2.458}, "bond_angles_degrees": [77.3, 89.3, 103.2, 113.8, 117.9, 128.2]}]}, "near_atoms_in_HSE06_angstrom": {"start": {"H224": [-0.43, -1.99, 0.05], "In6": [-0.08, 1.94, 0.5], "O222": [-1.1, -1.99, -0.65], "P15": [-1.58, 0.18, 1.53], "H223": [-1.0, -2.87, -1.08], "O107": [2.49, -0.2, -1.25], "O164": [-0.07, 0.72, -2.86], "O171": [1.26, 2.39, -1.13], "O103": [-1.31, 3.02, -0.84], "In24": [-0.14, -1.42, 2.98], "In7": [-3.23, -1.2, 0.04], "In3": [2.97, -1.76, 0.07], "P16": [1.25, -2.99, 1.44], "Hf218": [-0.31, 2.65, -2.57], "Hf144": [-1.73, -0.44, -3.49], "Hf142": [1.87, -0.52, -3.27], "P14": [1.41, 3.17, 2.02], "O157": [0.05, -1.47, -3.86], "O111": [-3.2, -0.86, -2.06], "O165": [1.8, -2.75, -2.73], "O120": [-2.72, 1.46, -3.13], "O112": [-0.64, -4.4, -1.7], "O202": [-1.98, -2.82, -3.34], "In8": [0.48, -5.13, -0.04], "Hf189": [0.08, -3.57, -3.67], "O190": [-3.82, -3.57, -1.51], "Hf203": [-2.49, -4.74, -2.45]}, "top, those over 0.1 Å from the start": {"H224": [0.0, 0.0, 0.0], "In6": [0.04, 1.75, 0.43], "O222": [-1.15, -1.19, -1.21], "P15": [-1.71, 0.07, 1.69], "H223": [-0.8, -2.09, -1.24], "O164": [-0.01, 0.8, -2.95], "O171": [1.35, 2.52, -1.15], "O103": [-1.27, 2.9, -0.8], "In24": [-0.17, -1.53, 2.97], "In7": [-3.14, -1.2, -0.08], "Hf144": [-1.73, -0.49, -3.34], "O111": [-3.42, -0.91, -2.15], "In8": [0.37, -4.94, -0.05]}, "end, those over 0.1 Å from the start": {"H224": [0.41, 0.08, 0.53], "In6": [0.07, 1.84, 0.47], "O222": [-1.24, -1.01, -1.26], "P15": [-1.73, 0.04, 1.74], "H223": [-0.41, -0.79, -0.83], "O164": [0.01, 0.8, -2.96], "O171": [1.34, 2.52, -1.14], "O103": [-1.27, 2.87, -0.78], "In24": [-0.16, -1.54, 3.0], "In7": [-3.14, -1.18, -0.09], "Hf144": [-1.74, -0.48, -3.33], "O111": [-3.44, -0.95, -2.16], "In8": [0.36, -4.92, -0.06]}}, "run_times": ["r²SCAN relaxation in our DFT code (221 atoms): 172 s on 16 vCPUs (AMD EPYC).", "r²SCAN single point with a search for lower states in our DFT code, 5 runs (220 to 223 atoms): 195 to 882 s each on 32 vCPUs (AMD EPYC, Intel Xeon).", "sketches of the reaction's routes from a model of springs: 4 s on 2 vCPUs (AMD EPYC).", "searches for saddles and their ends with a learned potential, and not DFT (223 atoms): 83 s on one shared H100.", "r²SCAN single point in our DFT code, 4 runs (223 atoms): 172 to 393 s each on 16 vCPUs (AMD EPYC 9755, AMD EPYC 9R45, Intel Xeon 6975P-C).", "r²SCAN relaxation of a reaction's end in our DFT code, 9 runs (220 to 223 atoms): 385 to 987 s each on 16 vCPUs (AMD EPYC, Intel Xeon, Intel Xeon 6975P-C).", "r²SCAN elastic band in our DFT code, 2 runs (223 atoms): 2,734 to 5,381 s each on 32 vCPUs (AMD EPYC, AMD EPYC 9755).", "HSE06 relaxation in our DFT code (221 atoms): 416 s on 32 vCPUs (AMD EPYC).", "HSE06 single point with a search for lower states in our DFT code (221 atoms): 71 s on one H200.", "HSE06 relaxation of a reaction's end in our DFT code, 2 runs (223 atoms): 1,096 to 1,568 s each on 32 vCPUs (AMD EPYC, Intel Xeon).", "HSE06 elastic band in our DFT code (223 atoms): 446 s on one H100.", "HSE06 single point with a search for lower states in our DFT code, 4 runs (220 to 223 atoms): 64 to 83 s each on one H100.", "HSE06 relaxation of a reaction's end in our DFT code (220 atoms): 42 s on one H200.", "HISS single point with a search for lower states in our DFT code, 4 runs (220 to 223 atoms): 76 to 107 s each on one H100.", "HISS single point with a search for lower states in our DFT code (221 atoms): 102 s on one H200.", "RPBE single point with a search for lower states in our DFT code, 5 runs (220 to 223 atoms): 85 to 216 s each on 32 vCPUs (AMD EPYC, Intel Xeon).", "r²SCAN+rVV10 single point with a search for lower states in our DFT code, 5 runs (220 to 223 atoms): 134 to 336 s each on 32 vCPUs (AMD EPYC, Intel Xeon).", "LC-ωPBE single point with a search for lower states in our DFT code, 5 runs (220 to 223 atoms): 157 to 243 s each on one H100.", "r²SCAN displacements of hydrogen in our DFT code, 3 runs (223 atoms): 541 to 626 s each on 16 vCPUs (AMD EPYC)."]}